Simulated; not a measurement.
{"formula": "SrCo2AsP", "space_group": "I4mm", "property": "orbital make-up of the electronic states", "method": {"name": "r²SCAN, with Löwdin's projections of the states", "program": "our DFT code", "known_error": "In our tests on 61 crystals, our DFT code and VASP agreed within 0.05 eV on a centre and 1 point on a share nine times in ten, but another choice of orbitals often changes a share by 10 to 60% of itself, and typically moves a centre by 0.1 eV, or by 0.3 for an early metal's d and 0.7 for a metal's p."}, "notes": ["Our DFT code projects the states on free atoms' orbitals, made orthogonal by Löwdin's method, and our own script averages over energy, so counts and shares are approximate.", "A shell's centre is the mean energy of the middle 80% of its filled states, over all its element's atoms, and its marks are the means around their 10% and 90% points. Its count includes its share of the bonds, so a formally empty shell has one too.", "Energies are from the Fermi level, and states are counted down to −12 eV, or −17 for As 4s, As 4p and P 3p. A shell may have gaps between its marks, so its centre is a mean and needn't be a level. Weight in a distant band can pull a mark far out, and the centre too.", "Densities of states are of both spins, and are converged to about 5%, except beside narrow peaks and in dips. Those at the Fermi level are averaged over about 0.1 eV, so beside a steep edge they take in its tail.", "The rest of the states lies in shells that aren't named, such as most elements' outer s, or in no orbital, as between the atoms. Most metals' empty p shells aren't projected on, so their neighbours' counts and shares take in part of that weight.", "The empty d shell of Sr is projected on for the shares, and not for the counts.", "The d shell of Sr is wide enough to take in part of the neighbours' states, so its weight at the Fermi level can be too high.", "The remaining notes are on the crystal's structure and ground state.", "r²SCAN puts the magnetic metals Cr, Fe and Co too low in energy beside many of their compounds, so one that has been made can seem unstable, most of all where that element is among its competing phases.", "r²SCAN can give a metal moments that are too large, or that the real one lacks, and can choose the wrong order."], "caution": "The crystal's structure or ground state is in some doubt; see the notes after the results.", "values": {"filled_shells": {"Co 3d": {"electrons_per_atom": 8.0, "centre_eV": -2.12, "lower_mark_eV": -4.4, "upper_mark_eV": -0.7}, "As 4s": {"electrons_per_atom": 1.7, "centre_eV": -11.86, "lower_mark_eV": -12.7, "upper_mark_eV": -8.2}, "As 4p": {"electrons_per_atom": 4.0, "centre_eV": -4.04, "lower_mark_eV": -5.8, "upper_mark_eV": -1.6}, "P 3p": {"electrons_per_atom": 4.0, "centre_eV": -4.41, "lower_mark_eV": -5.9, "upper_mark_eV": -1.8}}, "states_at_the_fermi_level_per_eV_per_atom": 0.5, "mean_states_per_eV_per_atom_in_ranges_from_the_fermi_level": {"−1.5 to 0 eV": 0.97, "−0.3 to 0 eV": 0.52, "0 to 0.3 eV": 0.5, "0 to 1.5 eV": 0.61}, "shares_at_the_fermi_level_percent": {"Co 3d": 53, "Sr 4d": 13, "As 4p": 13, "P 3p": 12, "As 4s": 1, "the rest": 8}, "states_at_the_fermi_level_per_eV_per_atom_of_its_element": {"Sr 4d": 0.32, "Co 3d": 0.66, "As 4s": 0.024, "As 4p": 0.32, "P 3p": 0.31}}, "structure": {"cell": {"a": 3.867, "c": 11.555}, "sites": [["Sr", "2a", 0, 0, 0], ["Co", "4b", 0, 0.5, 0.2399], ["As", "2a", 0, 0, 0.3497], ["P", "2a", 0, 0, 0.6516]], "relaxed_in": "r²SCAN", "starting_structure": "a calculated one from the Open Quantum Materials Database"}, "ground_state": {"method": "r²SCAN", "program": "our DFT code", "energy_above_hull_meV_per_atom": 63, "magnetic_order": "ferromagnetic", "kind_of_order_is_decided_in_this_method": false}, "notes_on_the_results": {"notes": ["Within 1.5 eV of the Fermi level the density of states, per eV and atom and averaged over about 0.1 eV, is highest (1.85) at −1.45 eV. It stays above half of that from −2.18 to −0.83 eV, which reaches beyond those 1.5 eV. Within 1.5 eV of the Fermi level it is lowest (0.41) at the upper end of that range.", "The remaining notes are on the crystal's structure and ground state.", "The magnetic order is undecided, since the lowest states are too close to rank with confidence."]}, "run_times": {"this_property": ["Our DFT code, r²SCAN single point with density of states, 2 runs (5 atoms, 10×10×10 k-mesh, 18×18×18 k-mesh for the density of states, spin-polarised): 41 to 46 s each on 16 vCPUs (AMD EPYC).", "Of these, the runs added for the analysis of the shells (methods run: r²SCAN) used 12 vCPU-minutes.", "Of these, the runs added for the analysis of the Fermi level (methods run: r²SCAN) used 11 vCPU-minutes.", "A calculation may also rest on runs that weren't added for it."]}}